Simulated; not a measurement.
{"formula": "Co5Ga", "space_group": "C2/m", "property": "orbital make-up of the electronic states", "method": {"name": "r²SCAN, with Löwdin's projections of the states", "program": "our DFT code", "known_error": "In our tests on 61 crystals, our DFT code and VASP agreed within 0.05 eV on a centre and 1 point on a share nine times in ten, but another choice of orbitals often changes a share by 10 to 60% of itself, and typically moves a centre by 0.1 eV, or by 0.3 for an early metal's d and 0.7 for a metal's p."}, "notes": ["Our DFT code projects the states on free atoms' orbitals, made orthogonal by Löwdin's method, and our own script averages over energy, so counts and shares are approximate.", "A shell's centre is the mean energy of the middle 80% of its filled states, over all its element's atoms, and its marks are the means around their 10% and 90% points. Its count includes its share of the bonds, so a formally empty shell has one too.", "Energies are from the Fermi level, and states are counted down to −12 eV, or −17 for Ga 4s and Ga 4p. A shell may have gaps between its marks, so its centre is a mean and needn't be a level. Weight in a distant band can pull a mark far out, and the centre too.", "Densities of states are of both spins, and are converged to about 5%, except beside narrow peaks and in dips. Those at the Fermi level are averaged over about 0.1 eV, so beside a steep edge they take in its tail.", "The rest of the states lies in shells that aren't named, such as most elements' outer s, or in no orbital, as between the atoms. Most metals' empty p shells aren't projected on, so their neighbours' counts and shares take in part of that weight.", "The remaining notes are on the crystal's structure and ground state.", "r²SCAN puts the magnetic metals Cr, Fe and Co too low in energy beside many of their compounds, so one that has been made can seem unstable, most of all where that element is among its competing phases.", "r²SCAN can give a metal moments that are too large, or that the real one lacks, and can choose the wrong order."], "structure": {"cell": {"a": 4.374, "b": 7.557, "c": 4.357, "beta": 109.63}, "sites": [["Co", "2a", 0, 0, 0], ["Co", "4g", 0, 0.3301, 0], ["Co", "4h", 0, 0.1665, 0.5], ["Ga", "2d", 0, 0.5, 0.5]], "relaxed_in": "r²SCAN", "starting_structure": "a calculated one from the Alexandria database"}, "values": {"filled_shells": {"Co 3d": {"electrons_per_atom": 7.8, "centre_eV": -2.83, "lower_mark_eV": -4.8, "upper_mark_eV": -0.9}, "Ga 4s": {"electrons_per_atom": 1.3, "centre_eV": -8.18, "lower_mark_eV": -10.1, "upper_mark_eV": -3.3}, "Ga 4p": {"electrons_per_atom": 2.9, "centre_eV": -4.52, "lower_mark_eV": -7.0, "upper_mark_eV": -1.4}}, "states_at_the_fermi_level_per_eV_per_atom": 0.74, "mean_states_per_eV_per_atom_in_ranges_from_the_fermi_level": {"−1.5 to 0 eV": 0.89, "−0.3 to 0 eV": 0.62, "0 to 0.3 eV": 0.94, "0 to 1.5 eV": 0.99}, "shares_at_the_fermi_level_percent": {"Co 3d": 86, "Ga 4p": 6, "Ga 4s": 1, "the rest": 7}, "states_at_the_fermi_level_per_eV_per_atom_of_its_element": {"Co 3d": 0.76, "Ga 4s": 0.044, "Ga 4p": 0.25}}, "ground_state": {"method": "r²SCAN", "program": "our DFT code", "energy_above_hull_meV_per_atom": 49, "magnetic_order": "ferromagnetic"}, "notes_on_the_results": {"notes": ["Within 1.5 eV of the Fermi level the density of states, per eV and atom and averaged over about 0.1 eV, is highest (1.29) at the lower end of that range. Within 1.5 eV of the Fermi level it is lowest (0.59) at −0.25 eV.", "The remaining notes are on the crystal's structure and ground state.", "Another structure of this formula, one from Alexandria in space group C2/m too but with its atoms arranged differently, lies 8 meV per atom below the crystal."]}, "run_times": {"this_property": ["Our DFT code, r²SCAN single point with density of states (6 atoms, 900 k-points, 5,184-point k-mesh for the density of states, spin-polarised): 69 s on 16 vCPUs (AMD EPYC)."]}}